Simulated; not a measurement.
{"series": "Crystals of M(C12H14NO)2(NMe2)2 (C12H14NO is CC([O-])=CC(C)=Nc1ccc(C)cc1; NMe2 is C[N-]C)", "what_changes": "the metal M, or the crystal's form", "about": "These values are gathered from the members' own records, and the series may have further members that aren't given here. A pair of members is compared in the methods that have both. The methods disagree on it if two put it in opposite orders, each by more than any stated margin, and it's otherwise too close to tell if one is within that margin. Signs are counted likewise. A percentage is null where the mean size is within the margin. Agreement between methods doesn't show that they're right.", "quantities": [{"quantity": "the static energy of sublimation, in kJ/mol", "methods_and_checks": ["Plane-wave PAW DFT in VASP 6.6.1, at 520 eV, without spin–orbit coupling. rev-vdW-DF2 relaxed the crystal, with its cell and in its starting symmetry unless a mode at Γ proved clearly unstable, and the free molecule. r²SCAN-D4, r²SCAN+rVV10 and, in all but the dearest crystals, PBE0-D4 are single points on those structures. The compound is taken to stay this crystal and to evaporate whole: melting, other crystal forms, the loss of a ligand and decomposition weren't calculated, so a value doesn't show that it can be sublimed. In a check against measurements, rev-vdW-DF2 met our marks for enthalpies and temperatures, but missed our mark for changes between like compounds. They're mostly halides, carbonyls, cyclopentadienyls and β-diketonates, with no amide or alkoxide. Some vibrations, single points and gases' shapes were redone after its first scores. On 69 measured crystals the enthalpy's mean error was 13% in rev-vdW-DF2, 13% in r²SCAN-D4, 19% in r²SCAN+rVV10 and 11% in PBE0-D4, with biases of +8%, +3%, +17% and +3%. Part of that is the measurements', as two of one compound differ by 13% on average, in the 39 that have several. In rev-vdW-DF2 the change between 92 like pairs was off by 14 kJ/mol (81% of its mean size), with the right sign in 40 of the 53 changes of 10 kJ/mol or more. On 29, the kelvins at which a measured pressure is reached were off by 8%, 12%, 8% and 12%, in that order of methods, and the pressures by a mean 1.0, 1.6, 1.0 and 1.7 powers of ten. For the 16 metal-organics, hypothetical packings included, log10 of the calculated pressure over the measured one averaged +1.2, +1.9, +0.1 and +2.4, and 9 M(acac)3's entropies of sublimation were 12 to 20% too high, which r²SCAN+rVV10's high enthalpies offset. Hypothetical packings were off by 24% in 25 enthalpies and 15% in 6 temperatures, in rev-vdW-DF2. The worst temperature, ZrBr4's, was off by -44%."], "members": [{"member": "Ti(C12H14NO)2(NMe2)2 in P2_1/c, hypothetical, packed as its analogue in COD 1512971", "rev-vdW-DF2": 157.8, "r²SCAN-D4": 143.5, "r²SCAN+rVV10": 166.8, "PBE0-D4": 134.6}, {"member": "Hf(C12H14NO)2(NMe2)2 in P2_1/c, COD 1512971", "rev-vdW-DF2": 165.9, "r²SCAN-D4": 149.8, "r²SCAN+rVV10": 176.0, "PBE0-D4": 139.7}], "agreement": {"margin": 2.0, "all methods": {"on_each_member's_sign": {"agree": 2, "disagree": 0}, "on_each_pair's_order": {"agree": 1, "disagree": 0}}, "r²SCAN-D4 against rev-vdW-DF2": {"on_each_member's_sign": {"agree": 2, "disagree": 0}, "on_each_pair's_order": {"agree": 1, "disagree": 0}, "mean_difference": -15.2, "mean_absolute_difference_as_percent_of_the_mean_size": 9.4, "mean_absolute_difference_in_changes_between_members_as_percent_of_their_mean_size": 22.2}, "r²SCAN+rVV10 against rev-vdW-DF2": {"on_each_member's_sign": {"agree": 2, "disagree": 0}, "on_each_pair's_order": {"agree": 1, "disagree": 0}, "mean_difference": 9.55, "mean_absolute_difference_as_percent_of_the_mean_size": 5.9, "mean_absolute_difference_in_changes_between_members_as_percent_of_their_mean_size": 13.6}, "PBE0-D4 against rev-vdW-DF2": {"on_each_member's_sign": {"agree": 2, "disagree": 0}, "on_each_pair's_order": {"agree": 1, "disagree": 0}, "mean_difference": -24.7, "mean_absolute_difference_as_percent_of_the_mean_size": 15.3, "mean_absolute_difference_in_changes_between_members_as_percent_of_their_mean_size": 37.0}}}]}